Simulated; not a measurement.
{"material": "amorphous Al₇₁Si₁₅Ca₁₄ oxide", "nominal_atomic_percent": {"Al": 28.34, "Ca": 5.59, "O": 60.08, "Si": 5.99}, "how_its_cells_were_made": "The learned potential PET-MAD-S 1.6 cooled 6 melts of about 99 atoms (starting temperature 3200 to 3700 K) at 70 to 81 K/ps, with its pressure corrected to DFT's, to 45% of their starting temperature, and then to 300 K in a few ps. VASP, in r²SCAN+rVV10 without spin, then relaxed each glass's atoms and volume at 0 K. Springs kept the hot anions from pairing. So fast a quench leaves more disorder than a real glass has, and the composition may really crystallise or unmix.", "cell": "Number 6 of 6. One cell's values scatter about the glass's.", "atoms_in_the_cell": {"Al": 28, "Ca": 5, "O": 59, "Si": 6}, "structure": {"method": "A learned potential's quench, last relaxed in r²SCAN+rVV10 by our DFT code.", "cubic_cell_side_angstrom": 10.5, "positions_angstrom": {"Al": [[9.66, 0.31, 1.36], [7.63, 3.43, 9.46], [9.57, 4.62, 7.48], [8.18, 8.62, 3.02], [1.73, 3.17, 8.07], [4.68, 6.78, 9.42], [5.91, 3.82, 5.03], [4.21, 10.01, 8.61], [6.77, 8.14, 7.77], [10.24, 10.19, 4.44], [3.98, 10.09, 0.78], [7.06, 1.34, 1.3], [2.06, 0.95, 2.62], [5.94, 0.64, 6.86], [0.39, 2.29, 5.1], [6.83, 7.0, 4.81], [3.91, 6.31, 4.55], [1.21, 5.9, 6.53], [3.27, 3.82, 5.78], [4.75, 3.01, 8.11], [9.26, 7.47, 5.59], [6.75, 5.32, 7.39], [6.78, 9.0, 0.15], [5.64, 7.15, 1.87], [9.29, 3.42, 2.53], [1.32, 0.67, 10.14], [4.11, 2.62, 2.12], [0.12, 4.54, 10.25]], "Ca": [[1.53, 4.78, 2.96], [8.62, 0.3, 9.01], [3.21, 0.83, 5.51], [8.35, 6.56, 10.19], [1.41, 7.9, 9.65]], "O": [[8.46, 7.17, 4.01], [3.4, 5.86, 10.1], [8.29, 5.65, 8.06], [2.3, 5.31, 5.28], [6.44, 3.74, 8.11], [3.14, 2.17, 3.55], [7.29, 4.6, 0.2], [5.44, 7.03, 3.74], [5.54, 0.62, 5.18], [0.82, 1.2, 1.35], [7.27, 2.74, 4.87], [9.39, 3.16, 6.45], [1.14, 0.75, 4.24], [8.71, 1.81, 1.97], [7.92, 10.27, 0.77], [1.74, 3.86, 9.88], [6.61, 5.36, 5.64], [2.14, 9.62, 2.4], [5.81, 7.39, 0.04], [10.34, 4.31, 1.44], [5.9, 0.38, 2.43], [5.89, 2.84, 1.81], [4.85, 2.92, 6.14], [4.66, 1.2, 7.98], [6.92, 9.18, 4.12], [2.76, 10.06, 9.93], [0.81, 4.63, 7.66], [0.03, 6.28, 10.05], [4.05, 7.29, 6.02], [3.15, 4.0, 1.55], [7.28, 1.86, 10.07], [9.42, 1.11, 5.17], [5.82, 6.61, 8.08], [5.47, 5.43, 1.8], [5.76, 9.52, 7.53], [7.31, 7.96, 1.66], [4.27, 8.48, 1.68], [7.75, 8.6, 9.16], [1.25, 1.6, 8.68], [7.6, 7.71, 6.3], [9.4, 3.69, 9.18], [10.38, 10.09, 10.26], [2.77, 7.15, 3.42], [3.49, 1.15, 1.36], [3.3, 3.97, 7.62], [5.34, 9.99, 10.17], [4.15, 9.52, 4.01], [10.48, 3.38, 3.84], [4.38, 3.33, 9.85], [3.1, 9.7, 7.04], [1.82, 2.65, 6.09], [7.8, 4.38, 2.74], [3.77, 8.08, 8.66], [1.73, 7.36, 7.32], [10.22, 8.87, 5.49], [10.02, 6.01, 6.11], [9.56, 9.72, 2.85], [4.4, 4.57, 4.4], [7.6, 1.2, 7.07]], "Si": [[3.17, 8.09, 7.09], [5.68, 10.2, 3.88], [3.23, 4.28, 10.44], [8.3, 2.09, 5.88], [6.61, 4.35, 1.66], [3.24, 8.62, 2.97]]}}, "density": {"method": "The volume that VASP's r²SCAN+rVV10 gave after the learned potential's quench.", "known_error": "It was 4% from the measured density (root mean square) in 45 oxide glasses and dense films.", "g_per_cm3": 2.97}, "thermal_conductivity": {"method": "Calculated by the harmonic theory of Allen and Feldman, in r²SCAN+rVV10 without spin, by our plane-wave PAW DFT code. That relaxed the cell's atoms again at its volume, to 0.003 eV/Å, and found its force constants by perturbation theory, at 500 eV and Γ. They were interpolated to 4×4×4 wavevectors, with the long-ranged forces of the Born charges. A mode's diffusivity sums its couplings to the others by the heat flux, and we gave that sum's delta function a Gaussian's standard deviation of 1.5 meV, which is four spacings of the lower half of the modes. The modes have Bose–Einstein statistics, and the structure is frozen at every temperature. Anharmonicity, the long free paths of sound waves, any electrons' heat and a film's interfaces are left out.", "known_error": "It usually reads low, and it failed its check on films. For about 55 bulk oxide glasses at room temperature, it gave a median 0.8 of the measured value, and 0.65 to 1.1 for eight in ten. About a quarter of those were measured as diffusivities, which we multiplied by our own heat capacities. For 19 oxide and nitride films the median was 0.8 too, but that range was 0.5 to 1.6, and it predicted the changes between one laboratory's films no better than assuming none. In–Zn and In–Ga–Zn oxides read 0.45 to 0.75, and no oxide of Hf or Zr could be checked. Other temperatures are nearly unchecked, and the cold values can be much lower still, as Si₃N₄'s was at 100 K.", "at_300_k_w_per_m_k": 1.18, "along_x_y_and_z_at_300_k_w_per_m_k": [1.25, 1.2, 1.11], "by_temperature_w_per_m_k": {"100 K": 0.487, "150 K": 0.744, "200 K": 0.938, "250 K": 1.08, "300 K": 1.18, "400 K": 1.32, "500 K": 1.39, "600 K": 1.44}}, "dielectric_response": {"method": "Perturbation theory in r²SCAN+rVV10 by our DFT code, on a shifted 2×2×2 mesh, with the ions' part from the harmonic modes at Γ. One soft mode can dominate that part in a cell.", "known_error": "These weren't themselves checked against measurements. In 356 oxide cells both constants were a median 2% above those of a method in VASP, whose static constant erred by about 25% against measured oxides. That one was 1.6 to 1.8 times too high for five of nine films with much La or Zr, and only 0.4 to 0.6 of the four highest measured constants, those of Nb₂O₅, SrTa₂O₆, LaLuO₃ and a bismuth borate.", "electronic_dielectric_constant": 2.72, "static_dielectric_constant": 9.31, "mean_born_charges_e": {"Al": 2.71, "Ca": 2.38, "O": -1.8, "Si": 3.08}}, "run_times": ["r²SCAN+rVV10 relaxation, perturbation theory with a field and Allen–Feldman sums in our DFT code (98 atoms): 424 s on 16 vCPUs (AMD EPYC)."]}